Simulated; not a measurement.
{"defect": "N in place of O", "place": "1.0 Å from the electrode's outer plane at interface 1", "stack": "amorphous ZrO₂ between Pt(111) electrodes", "series": ["N in place of O, in a stack of amorphous ZrO₂ between Pt(111) electrodes, by its depth", "Impurities in place of O at interface 1, in a stack of amorphous ZrO₂ between Pt(111) electrodes, by the element", "N in place of O at the interface, for amorphous ZrO₂ between electrodes, by the electrode"], "model": "The clean cell has 210 atoms and an area of 101 Å², with sides of 10.0 and 10.0 Å. It repeats the electrode and the oxide with no vacuum, so it's a shorted capacitor with two interfaces, whose outer planes of metal are 19.4 Å apart. The electrode is 5 atomic planes of fcc Pt(111). It has r²SCAN's lattice. The oxide has its exact formula, with no further oxygen for the electrode. So thin a glass lies partly in layers along the electrodes. In r²SCAN this glass's bands lie about 0.5 eV higher in its middle than near its faces, which a charged defect feels, and which the given edges average out. The learned potential PET-MAD melted the oxide and cooled it over 19 ps to its bulk's density, with springs that kept the electrode whole and the layers from mixing. r²SCAN took the lowest of 2 such stacks, tried 14 local disturbances on it (none of the last round lowered it by over 0.06 eV), and relaxed its atoms and period. It is one model, and a real interface has many structures. A barrier comes from a straight line through the oxide's inner potentials, extended towards the metal, though in a glass they can bend. ", "method": "Plane-wave PAW DFT, with waves that fade out about a cutoff of 510 eV and end at 561, a shifted 2×2×1 k-mesh and 0.2 eV of Gaussian smearing, extrapolated to none. The meta-GGA r²SCAN relaxed all the atoms. The screened hybrid HSE06, the meta-GGA LAK and the GGA PBEsol are single points on its structures. Each functional's last run had a search for lower electronic states, and a free spin unless a note says otherwise. A hybrid gives the oxide the widest gap of these, and is the least suited to the metal. The learned potential PET-MAD relaxed 29 starts at this site. r²SCAN relaxed 3 of the resulting forms. Before r²SCAN's lowest form was chosen, another learned potential relaxed 64 distortions of the best so far, and r²SCAN relaxed 3 of the new forms that it gave. The lattice is the clean stack's. Every formation energy includes r²SCAN's step to a 4×4×1 mesh, which is +0.02 eV. The oxide's band edges are its bulk's in the same functional, lined up by the potential at its inner atoms. A glass's lie in the tails of its bands. The cell is neutral, so any charge on the defect comes from the electrodes, whose Fermi level sets it. Every value is for this cell's 9.9 × 10¹³ defects per cm², with no correction to a lone defect. Inside the oxide that density favours smaller charges, lowers a positive defect's levels and raises a negative one's. No value has vibrations or temperature.", "known_errors": "Against 10 measured barriers for electrons, in stacks with stoichiometric interfaces, HSE06 was 1.34 eV off on average (42% of their size), mostly too low. That failed our check, as it did no better between like cases than predicting no change. Against 8 measured barriers for electrons, in stacks with oxidised interfaces, HSE06 was 0.80 eV off on average (25% of their size), mostly too low. That failed our check, as it did no better between like cases than predicting no change. A defect's shift of the barrier had the measured sign in 9 of 9 cases in HSE06, as a median over sites, though 7 of those medians were under 0.1 eV. No formation energy or size of a shift was checked. Where this model's barriers differ from a real gate's, a defect inside the oxide can take another charge there, and its energy differs by about its charge times that. In r²SCAN, doubling the cell's area (at one k-point) lowered the formation energies of charged defects inside the oxide by 0.07 to 0.21 eV in HfO₂ (four cases, averaging 3.5% of their mean size) and by 0.4 to 0.5 eV in SiO₂ (three, 23%). It moved two in amorphous Al₂O₃ by −0.1 and +0.7 eV, the second of which had rebuilt the small cell's glass, and two at an interface by up to 0.06 eV. A harder search, from other random starts, agreed within 0.02 eV in 22 of 23 sampled cases, and lowered one O vacancy in a glass by 1.4 eV (23%). Both used only PET-MAD. Further starts from another learned potential lowered 5 of 50 cases by over 0.1 eV, by a median of 0.4 eV (19%) and up to 4.8, and the method says whether this case had those. No search annealed, so a lower form can still be missed, above all in a glass.", "notes": ["In r²SCAN the bonding also changed over 5 Å from the defect (8 bonds), which is particular to this model, and the bands' shifts include that dipole.", "The barrier's shift is this form's, and not the defect's in general. In r²SCAN another form, in which no atom has left its site, is 1.29 eV higher, and at this cell's density shifts it by +0.14 eV instead of −0.13.", "The defect's forces on r²SCAN's structure reach 0.6 eV/Å in HSE06, so a relaxation of its own would lower that energy.", "With a free spin HSE06 makes a false magnet of this electrode (0.48 μB on its average atom), so its values here have no spin.", "With a free spin LAK makes a false magnet of this electrode (0.45 μB on its average atom), so its values here have no spin."], "conventions": "A formation energy exchanges atoms with N₂ molecules and O₂ molecules. Edges and peaks count from the Fermi level, and the near atoms' places from the defect, with z rising through the oxide from interface 1 to 2. The barrier runs from the Fermi level to the oxide's conduction edge. The bands' shift fades towards a far electrode because the two are shorted. The barrier's shift follows that of the bands back to the nearer interface, and a positive one raises the electrode's effective work function. A peak is one in the density of Kohn–Sham states on the oxide's atoms near the defect, between −5 and +2.8 eV, and isn't a charge transition level. An orbital of both spins that lay wholly on those atoms would count as two states.", "the_site_in_the_clean_stack_in_r²SCAN": [{"atom": "O203", "bonds_angstrom": ["Pt 2.10", "Zr 2.11", "Zr 2.16", "Zr 2.35"], "bader_charge": -1.22}], "electron_barrier_of_the_clean_interface_eV": {"HSE06": 2.93, "LAK": 2.4, "r²SCAN": 2.41, "PBEsol": 2.12}, "agreement_of_the_functionals": {"formation_energy": "the same sign in all, with a spread of 0.62 eV, or 26% of its mean size", "shift_of_the_barrier": "the same sign in all, with a spread of 0.04 eV, or 32% of its mean size"}, "relaxed_structure": {"r²SCAN": {"bonds_angstrom": {"N211": {"Pt62": 1.96, "Pt74": 1.97, "Pt63": 1.99, "Zr146": 2.29}}, "new_bonds_between_host_atoms_angstrom": {"Pt66–Zr183": 3.16, "Pt67–Zr90": 3.13, "Zr87–O185": 2.5, "Zr102–O140": 2.48, "Zr122–O136": 2.25, "Zr137–O176": 2.72, "Zr167–O173": 2.81, "Zr179–O185": 2.32}, "broken_bonds_angstrom": {"Pt68–O80": 2.84, "Zr84–O114": 2.88, "O105–Zr179": 3.3, "O109–Zr183": 3.08, "Zr126–O198": 2.95}, "largest_move_of_a_host_atom_angstrom": {"within 5 Å": 0.68, "beyond": 0.63}, "near_atoms_angstrom": {"N211": [0.0, 0.0, 0.0], "Pt62": [0.4, -1.6, -1.06], "Pt74": [-1.62, 0.48, -1.0], "Pt63": [1.27, 1.12, -1.04], "Zr146": [-0.49, 0.29, 2.22], "O194": [1.37, 1.45, 2.07], "O198": [-0.9, -1.75, 2.11], "O129": [-0.88, 2.43, 2.15], "Pt75": [-0.76, 3.11, -1.07], "Pt73": [-2.35, -2.24, -1.11], "Pt66": [3.18, -0.88, -0.94], "O85": [2.13, -1.39, 2.31], "Zr90": [3.04, 0.39, 1.71], "Pt60": [-1.07, -1.04, -3.42], "Pt46": [-0.28, 1.61, -3.39], "Pt49": [1.63, -0.4, -3.42], "O163": [-2.46, 0.58, 2.91]}}}, "other_minima_without_the_electronic_search": {"r²SCAN": [{"eV_higher": 0.25, "bonded_to": "three Pt and one Zr"}, {"eV_higher": 0.68, "bonded_to": "three Pt and one Zr"}, {"eV_higher": 0.99, "bonded_to": "three Pt"}, {"eV_higher": 1.29, "bonded_to": "three Zr and one Pt"}]}, "electrons": {"HSE06": {"oxide_edges_nearest_the_defect_in_the_clean_stack_eV": {"valence": -2.14, "conduction": 2.93}, "those_edges_as_the_layer_of_defects_shifts_them_eV": {"valence": -2.33, "conduction": 2.74}, "peaks_that_it_adds_in_that_gap": "none found", "bader_electrons_gained_by_the_electrode": 0.09, "bader_charges": {"N211": -0.89, "Pt62": 0.19, "Pt74": 0.15, "Pt63": 0.13, "Zr146": 2.67}, "their_changes_from_the_clean_stack": {"Pt62": 0.01, "Pt74": 0.37, "Pt63": 0.21, "Zr146": 0.04}, "shift_of_the_oxide's_bands_eV_by_distance_from_that_interface": {"4 Å": -0.19, "7 Å": -0.09, "10 Å": 0.0, "13 Å": 0.05, "16 Å": 0.04}}, "LAK": {"oxide_edges_nearest_the_defect_in_the_clean_stack_eV": {"valence": -1.7, "conduction": 2.4}, "those_edges_as_the_layer_of_defects_shifts_them_eV": {"valence": -1.87, "conduction": 2.22}, "peaks_that_it_adds_in_that_gap": "none found", "bader_electrons_gained_by_the_electrode": 0.06, "bader_charges": {"N211": -0.95, "Pt62": 0.2, "Pt74": 0.16, "Pt63": 0.15, "Zr146": 2.66}, "their_changes_from_the_clean_stack": {"Pt62": 0.01, "Pt74": 0.38, "Pt63": 0.22, "Zr146": 0.04}, "shift_of_the_oxide's_bands_eV_by_distance_from_that_interface": {"4 Å": -0.17, "7 Å": -0.09, "10 Å": 0.0, "13 Å": 0.04, "16 Å": 0.04}}, "r²SCAN": {"oxide_edges_nearest_the_defect_in_the_clean_stack_eV": {"valence": -1.58, "conduction": 2.41}, "those_edges_as_the_layer_of_defects_shifts_them_eV": {"valence": -1.75, "conduction": 2.24}, "peaks_that_it_adds_in_that_gap": "none found", "bader_electrons_gained_by_the_electrode": 0.07, "bader_charges": {"N211": -0.91, "Pt62": 0.18, "Pt74": 0.14, "Pt63": 0.13, "Zr146": 2.62}, "their_changes_from_the_clean_stack": {"Pt62": 0.01, "Pt74": 0.37, "Pt63": 0.2, "Zr146": 0.04}, "spin_on_the_near_atoms_muB": 0.0, "shift_of_the_oxide's_bands_eV_by_distance_from_that_interface": {"4 Å": -0.17, "7 Å": -0.08, "10 Å": 0.0, "13 Å": 0.04, "16 Å": 0.04}}, "PBEsol": {"oxide_edges_nearest_the_defect_in_the_clean_stack_eV": {"valence": -1.37, "conduction": 2.12}, "those_edges_as_the_layer_of_defects_shifts_them_eV": {"valence": -1.51, "conduction": 1.97}, "peaks_that_it_adds_in_that_gap": "none found", "bader_electrons_gained_by_the_electrode": 0.04, "bader_charges": {"N211": -0.85, "Pt62": 0.16, "Pt74": 0.13, "Pt63": 0.12, "Zr146": 2.51}, "their_changes_from_the_clean_stack": {"Pt62": 0.01, "Pt74": 0.35, "Pt63": 0.18, "Zr146": 0.05}, "spin_on_the_near_atoms_muB": 0.0, "shift_of_the_oxide's_bands_eV_by_distance_from_that_interface": {"4 Å": -0.14, "7 Å": -0.06, "10 Å": 0.01, "13 Å": 0.04, "16 Å": 0.04}}}, "run_times": ["search of the defect's forms with the learned potential PET-MAD (210 atoms): 235 s on 16 vCPUs (AMD EPYC).", "relaxation with r²SCAN, 7 runs (210 atoms): 99 to 1,020 s each on 16 vCPUs (AMD EPYC, AMD EPYC 9755, Intel Xeon, Intel Xeon Platinum 8488C).", "single point with r²SCAN, 2 runs (210 atoms): 164 to 538 s each on 32 vCPUs (AMD EPYC).", "relaxations with a learned potential, and not DFT (210 atoms): 13 s on one shared H100.", "single point with r²SCAN, 2 runs (210 atoms): 15 to 41 s each on one H100.", "relaxation with r²SCAN (210 atoms): 15 s on one H100.", "single point with HSE06, 2 runs (210 atoms): 63 to 302 s each on one H200.", "single point with HSE06 (210 atoms): 64 s on one H100.", "single point with LAK (210 atoms): 1,994 s on 32 vCPUs (AMD EPYC).", "single point with LAK (210 atoms): 333 s on 16 vCPUs (AMD EPYC).", "single point with LAK (210 atoms): 21 s on one H100.", "single point with PBEsol (210 atoms): 248 s on 32 vCPUs (AMD EPYC).", "single point with PBEsol (210 atoms): 27 s on one H100."]}